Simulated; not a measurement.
{"formula": "Ca4OCl6", "space_group": "P6_3mc", "property": "electronic permittivity and Born charges", "method": {"name": "HSE06 perturbation theory, with the ions held, on the structure from r²SCAN", "program": "dft", "known_error": "In our tests of HSE06 on 19 crystals without moments, the electronic permittivity was typically 2% from the measured one, and at worst 35% too low."}, "notes": ["The indices and the reflectance, at normal incidence, hold well below the gap and above the vibrations, and the polarisability is by Clausius and Mossotti's relation. A single permittivity is a mean over directions, and the single index and the reflectance follow from the mean electronic permittivity. The principal indices are listed lowest first, and the birefringence is their spread.", "Tensors have x along a and y in the plane of a and b, and a Born tensor is that of the atom at its site's listed position, with a row for each direction of the field. An element's sites are numbered in the structure's order.", "The structure's stability wasn't tested in HSE06.", "The remaining notes are on the crystal's structure and ground state.", "The gap of a halide in r²SCAN is typically 25 to 35% too narrow, by our tests."], "values": {"electronic_permittivity": 3.02, "refractive_index": 1.74, "principal_refractive_indices": [1.735, 1.735, 1.743], "birefringence": 0.008, "reflectance_below_the_gap": 0.073, "electronic_polarisability_Å3_per_formula_unit": 23.3, "electronic_permittivity_tensor": [[3.01, 0, 0], [0, 3.01, 0], [0, 0, 3.04]], "born_charges_e": [{"site": "Ca1", "mean": 2.45, "tensor": [[2.28, 0, 0], [0, 2.28, 0], [0, 0, 2.8]]}, {"site": "Ca2", "mean": 2.44, "tensor": [[2.44, 0.03, -0.07], [0.03, 2.48, 0.04], [-0.06, 0.04, 2.41]]}, {"site": "O", "mean": -2.36, "tensor": [[-2.33, 0, 0], [0, -2.33, 0], [0, 0, -2.4]]}, {"site": "Cl1", "mean": -1.22, "tensor": [[-1.13, -0.21, -0.11], [-0.21, -1.38, 0.06], [-0.1, 0.06, -1.16]]}, {"site": "Cl2", "mean": -1.25, "tensor": [[-1.22, 0.07, -0.03], [0.07, -1.14, 0.02], [-0.04, 0.02, -1.38]]}]}, "structure": {"cell": {"a": 9.055, "c": 6.849}, "sites": [["Ca", "2b", "1/3", "2/3", 0], ["Ca", "6c", 0.1985, 0.8015, 0.4267], ["O", "2b", "1/3", "2/3", 0.3209], ["Cl", "6c", 0.1372, 0.8628, 0.0425], ["Cl", "6c", 0.4635, 0.5365, 0.7178]], "relaxed_in": "r²SCAN", "starting_structure": "a calculated one from the Materials Project"}, "ground_state": {"method": "r²SCAN", "program": "dft", "energy_above_hull_meV_per_atom": 0, "magnetic_order": "none"}, "run_times": {"this_property": ["HSE06 single point (22 atoms, 12 k-points): 27 s on 16 vCPUs (AMD EPYC).", "HSE06 DFPT permittivity and Born charges with their ground state (22 atoms, 12 k-points, further k-points of its own for the field's response): 58 s on 32 vCPUs (AMD EPYC).", "Together these used 38 vCPU-minutes."]}}